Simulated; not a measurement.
{"formula": "BiSeBr", "space_group": "P6_3mc", "property": "spin–orbit splittings at the band edges", "method": {"name": "r²SCAN with spin–orbit coupling", "program": "dft", "known_error": "In our tests on 11 semiconductors with no atom heavier than tellurium, r²SCAN's split-off energies were typically 5% under the measured ones (in Carrier and Wei, arXiv:cond-mat/0403409), while its gaps are usually too narrow, and its spin splittings have had only one test against measurement (Sakano et al., arXiv:1205.3005)."}, "notes": ["The bands, and so the gap, were made self-consistent with spin–orbit coupling, with no atom moved.", "Coordinates of k are in the reciprocal axes of the conventional cell.", "The remaining notes are on the crystal's structure and ground state.", "Without spin–orbit coupling, the gap in r²SCAN+rVV10 of a compound of Pb, Bi or Po can be far wider than the real one, as it is in PbTe and Bi₂Te₃.", "With spin–orbit coupling a gap in r²SCAN+rVV10 is usually too narrow, so it needn't be nearer the real one than the gap without."], "caution": "The crystal's structure or ground state is in some doubt; see the notes after the results.", "values": {"r²SCAN_gap_without_the_coupling_eV": 1.59, "r²SCAN_gap_with_the_coupling_eV": 0.77, "valence_top_at": "near k = (0.06, 0, 0)", "conduction_bottom_at": "near k = (0.03, 0.01, 0)", "valence_spin_splitting_meV": 110, "conduction_spin_splitting_meV": 270, "conduction_spin_splitting_coefficient_α_eV_Å": 2.3}, "measured": ["Measured on BiSeBr (Pnma): band gap 1.5 eV (experimental value quoted from Springer Materials).", "Measured on BiSeBr (Pnma): optical gap 1.54 eV (light polarised E perpendicular to c)."], "structure": {"cell": {"a": 4.126, "c": 12.862}, "sites": [["Bi", "2b", "1/3", "2/3", 0], ["Se", "2b", "1/3", "2/3", 0.3801], ["Br", "2a", 0, 0, 0.1501]], "relaxed_in": "r²SCAN+rVV10", "starting_structure": "a calculated one from the Alexandria database"}, "ground_state": {"method": "r²SCAN+rVV10", "program": "dft", "energy_above_hull_meV_per_atom": 7, "magnetic_order": "none"}, "notes_on_the_results": {"notes": ["Without the coupling, neither edge is a threefold level that lies clear of the other bands, so no split-off energy is given.", "Spins at the valence edge: the band's two branches lie 107 meV apart. The edge lies 0.098 Å⁻¹ from Γ, where time reversal makes them meet, and 88 meV higher than the band there. The mean of the two branches is higher at the edge too, and without the coupling the edge already lies 0.12 Å⁻¹ from Γ. So it has been moved by something besides the splitting, and no linear coefficient describes it. Close to Γ the band's branches part by 2αk, with α of 0.86 eV Å across [0 0 1] and next to nothing along it, which doesn't count as the edge's.", "Spins at the conduction edge: the band's two branches lie 272 meV apart. The edge lies 0.065 Å⁻¹ from Γ, where time reversal makes them meet, and 81 meV lower than the band there. Near Γ they part by 2αk, with a linear coefficient α of 2.33 eV Å across [0 0 1] and next to nothing along it. The spins circle round the point at right angles to k, in Rashba's pattern. Their component along any one axis makes up at most 50% of their squared length, with each direction of k weighted by its splitting squared. Rashba's pattern makes up 100% of the spins' squared length, with the same weights.", "The remaining notes are on the crystal's structure and ground state.", "The crystal lies 7 meV per atom above another structure of this formula, one from the Materials Project in space group Pnma."]}, "run_times": {"this_property": ["r²SCAN single point, 2 runs (6 atoms): 7 s (72 k-points) and 9 s (243 k-points) on 4 vCPUs (Intel Xeon).", "r²SCAN single point with band energies, 2 runs (6 atoms, 72 k-points): 13 s (bands at 13 k-points) and 22 s (bands at 48 k-points) on 4 vCPUs (Intel Xeon).", "r²SCAN+SOC single point with band energies (6 atoms, 72 k-points, with a search for the band edges over many further k-points): 23 s on 16 vCPUs (Intel Xeon).", "Together these used 9.5 vCPU-minutes."]}}